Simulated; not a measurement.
{"formula": "FeCo5Ga4", "space_group": "P4/mmm", "property": "plasma frequency and Fermi velocity", "method": {"name": "r²SCAN", "program": "The DFT code and BoltzTraP2 26.3.1", "known_error": "In our tests on 28 metals, its plasma frequencies missed the measured ones by 13% in the median and were mostly too high, most of all in the magnets Fe and FeSn, at 1.7 and 2.6 times the measured."}, "notes": ["BoltzTraP2 interpolated the bands from 180 irreducible k-points. The sums over the Fermi surface are at 300 K, without spin–orbit coupling. The plasma frequency is Drude's, unscreened. All electrons are taken to have one mean free path λ, which isn't calculated. Correlations that make electrons heavier are left out.", "These are the figures of the magnetic order that is given, and can change much with that order.", "The remaining notes are on the crystal's structure and ground state.", "r²SCAN puts the magnetic metals Cr, Fe and Co too low in energy beside many of their compounds, so one that has been made can seem unstable, most of all where that element is among its competing phases.", "r²SCAN can give a metal moments that are too large, or that the real one lacks, and can choose the wrong order."], "values": {"plasma_frequency_eV": 4.25, "rms_fermi_velocity_1e5_m_per_s": 5.65, "resistivity_times_mean_free_path_1e-16_ohm_m2": 15.9, "lowest_plasma_frequency_eV": 2.28, "highest_plasma_frequency_eV": 4.95, "resistivity_times_mean_free_path_along_best_axis_1e-16_ohm_m2": 11.5, "resistivity_times_mean_free_path_along_worst_axis_1e-16_ohm_m2": 64.8, "spin_polarisation_of_current_percent": 25}, "structure": {"cell": {"a": 2.885, "c": 13.982}, "sites": [["Fe", "1a", 0, 0, 0], ["Co", "1d", 0.5, 0.5, 0.5], ["Co", "2h", 0.5, 0.5, 0.0969], ["Co", "2h", 0.5, 0.5, 0.2996], ["Ga", "2g", 0, 0, 0.1991], ["Ga", "2g", 0, 0, 0.3999]], "relaxed_in": "r²SCAN", "starting_structure": "a calculated one from the Alexandria database"}, "ground_state": {"method": "r²SCAN", "program": "dft", "energy_above_hull_meV_per_atom": 14, "magnetic_order": "ferrimagnetic"}, "notes_on_the_results": {"notes": ["The plasma frequency is 4.95 eV in the ab plane and 2.28 along c, with a root mean square of 4.25.", "The resistivity times λ is 11.5 × 10⁻¹⁶ Ω m² in the ab plane and 64.8 along c, with a harmonic mean of 15.9.", "The mean plasma frequency is 3.36 eV for the majority spin and 2.60 eV for the minority spin, which add in squares. In these sums the two spins have 0.13 and 0.12 states per eV and atom, with root-mean-square velocities of 6.23 and 4.95 × 10⁵ m/s. With one relaxation time, the current's spin polarisation is 25%, in favour of the majority spin."]}, "run_times": {"this_property": ["r²SCAN single point with band energies, 3 runs (10 atoms, 864 k-points, spin-polarised): from 13 s (bands at 84 k-points) to 26 s (bands at 320 k-points) on 16 vCPUs (AMD EPYC), summing to 60 s.", "BoltzTraP2, band interpolation and Boltzmann transport, 2 runs (10 atoms, 17 bands): 8 s (84 irreducible k-points) and 8 s (180 irreducible k-points) on 4 vCPUs (AMD EPYC).", "Together these used 17 vCPU-minutes."]}}